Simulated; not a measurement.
{"formula": "C16H14N4O", "space_group": "P2_1", "property": "orbital make-up of the electronic states", "method": {"name": "r²SCAN+rVV10, with Löwdin's projections of the states", "program": "our DFT code", "known_error": "In our tests on 61 crystals, our DFT code and VASP agreed within 0.05 eV on a centre and 1 point on a share nine times in ten, but another choice of orbitals often changes a share by 10 to 60% of itself, and typically moves a centre by 0.1 eV, or by 0.3 for an early metal's d and 0.7 for a metal's p."}, "notes": ["Our DFT code projects the states on free atoms' orbitals, made orthogonal by Löwdin's method, and our own script averages over energy, so counts and shares are approximate.", "A shell's centre is the mean energy of the middle 80% of its filled states, over all its element's atoms, and its marks are the means around their 10% and 90% points. Its count includes its share of the bonds, so a formally empty shell has one too.", "What a shell has below the lowest energy that is counted, as in the 2s bands of N, O and F, is left out, so its count can be short.", "Energies are from the valence-band top, and states are counted down to −12 eV. A shell may have gaps between its marks, so its centre is a mean and needn't be a level. Weight in a distant band can pull a mark far out, and the centre too.", "The shares of the highest filled and the lowest empty state are means over any states that are degenerate with them. Those within 0.3 eV can differ, since a flatter band nearby can outweigh that state.", "The rest of the states lies in shells that aren't named, such as most elements' outer s, or in no orbital, as between the atoms.", "The remaining notes are on the crystal's structure and ground state.", "In a crystal of molecules, the gap in r²SCAN+rVV10 was typically 35 to 45% narrower than by G₀W₀ in our tests."], "values": {"filled_shells": {"C 2p": {"electrons_per_atom": 2.8, "centre_eV": -4.46, "lower_mark_eV": -9.0, "upper_mark_eV": -0.7}, "H 1s": {"electrons_per_atom": 0.7, "centre_eV": -5.95, "lower_mark_eV": -9.3, "upper_mark_eV": -3.1}, "O 2p": {"electrons_per_atom": 4.2, "centre_eV": -4.49, "lower_mark_eV": -8.3, "upper_mark_eV": -0.9}, "N 2p": {"electrons_per_atom": 3.2, "centre_eV": -4.28, "lower_mark_eV": -9.8, "upper_mark_eV": -0.7}}, "shares_within_0.3_eV_of_the_valence_band_top_percent": {"C 2p": 69, "O 2p": 22, "N 2p": 4, "H 1s": 3, "the rest": 2}, "shares_within_0.3_eV_of_the_conduction_band_bottom_percent": {"C 2p": 86, "N 2p": 4, "H 1s": 1, "the rest": 8}, "shares_of_the_highest_filled_state_percent": {"C 2p": 69, "O 2p": 22, "N 2p": 4, "H 1s": 4, "the rest": 1}, "shares_of_the_lowest_empty_state_percent": {"C 2p": 86, "N 2p": 3, "H 1s": 2, "the rest": 9}}, "structure": {"cell": {"a": 9.132, "b": 7.475, "c": 9.751, "beta": 95.36}, "sites": [["C", "2a", 0.0458, 0, 0.4648], ["C", "2a", 0.0771, 0.1585, 0.8802], ["C", "2a", 0.1048, 0.0922, 0.3609], ["C", "2a", 0.1132, 0.2665, 0.9949], ["C", "2a", 0.1369, 0.929, 0.7085], ["C", "2a", 0.1743, 0.7461, 0.132], ["C", "2a", 0.1825, 0.0424, 0.8331], ["C", "2a", 0.2342, 0.1702, 0.4241], ["C", "2a", 0.2546, 0.2587, 0.0618], ["C", "2a", 0.3107, 0.7087, 0.2144], ["C", "2a", 0.3125, 0.5135, 0.7573], ["C", "2a", 0.3172, 0.7263, 0.6012], ["C", "2a", 0.3215, 0.034, 0.9033], ["C", "2a", 0.3588, 0.1422, 0.0174], ["C", "2a", 0.3744, 0.56, 0.6357], ["C", "2a", 0.4266, 0.6776, 0.2793], ["H", "2a", 0.0529, 0.4204, 0.5342], ["H", "2a", 0.0238, 0.8839, 0.7132], ["H", "2a", 0.0331, 0.3574, 0.0312], ["H", "2a", 0.0584, 0.1025, 0.2555], ["H", "2a", 0.1536, 0.8905, 0.1295], ["H", "2a", 0.1799, 0.6995, 0.0258], ["H", "2a", 0.2828, 0.3465, 0.1489], ["H", "2a", 0.3131, 0.2549, 0.3794], ["H", "2a", 0.3285, 0.3932, 0.8181], ["H", "2a", 0.3304, 0.8121, 0.5145], ["H", "2a", 0.4017, 0.9416, 0.8686], ["H", "2a", 0.4498, 0.4838, 0.5805], ["H", "2a", 0.4683, 0.1348, 0.0705], ["H", "2a", 0.4679, 0.1538, 0.665], ["O", "2a", 0.0571, 0.6549, 0.1926], ["N", "2a", 0.1376, 0.0269, 0.5806], ["N", "2a", 0.2233, 0.6415, 0.7961], ["N", "2a", 0.2285, 0.7701, 0.6999], ["N", "2a", 0.2546, 0.1294, 0.5572]], "relaxed_in": "r²SCAN+rVV10", "starting_structure": "a measured one from the Crystallography Open Database"}, "ground_state": {"method": "r²SCAN+rVV10", "program": "our DFT code", "energy_above_hull_meV_per_atom": 327, "magnetic_order": "none"}, "run_times": {"this_property": ["Our DFT code, r²SCAN+rVV10 single point with density of states (70 atoms, 36 k-points, 288-point k-mesh for the density of states): 4.3 min on 16 vCPUs (AMD EPYC)."]}}